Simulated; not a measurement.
{"formula": "Tb2SnS5", "space_group": "Pbam", "property": "band gap under pressure", "method": {"name": "r²SCAN, from cells of slightly less and more volume with the shape and atoms relaxed, at 0 K", "program": "our DFT code", "known_error": "In our tests of r²SCAN on nine mostly stiff crystals without moments, the gap's dE/d ln V was on average 1.0 eV from the measured one and its dE/dP 7 meV per GPa, though a soft crystal's error per GPa can be many times that; none of those tests used our PAW files with 4f in the core."}, "notes": ["With 4f held in the core, the band edges are those of the other electrons, and the real crystal may have a 4f level between them.", "The slopes leave out spin–orbit coupling, which can change them.", "The remaining notes are on the crystal's structure and ground state.", "Tb is calculated as trivalent, with its 4f electrons held in the core, so their moment and levels are left out. Its PAW file is pslibrary's, regenerated with an added f projector that was set by agreement with VASP.", "The ground state's values with spin–orbit coupling are our DFT code's without it, plus the changes that VASP finds in r²SCAN, since our DFT code can't add it with our PAW files that hold 4f electrons in the core."], "caution": "Some of these results are doubtful; see the notes after them.", "structure": {"cell": {"a": 7.758, "b": 11.346, "c": 3.809}, "sites": [["Tb", "4g", 0.0277, 0.3268, 0], ["Sn", "2b", 0, 0, 0.5], ["S", "2d", 0, 0.5, 0.5], ["S", "4g", 0.1686, 0.0964, 0], ["S", "4h", 0.1765, 0.806, 0.5]], "relaxed_in": "r²SCAN", "starting_structure": "a measured one from the Crystallography Open Database"}, "values": {"gap_slope_with_pressure_meV_per_GPa": 8.5, "gap_slope_with_log_volume_eV": -0.72, "least_direct_gap_slope_with_log_volume_eV": -1.03, "hydrostatic_bulk_modulus_GPa": 84.4}, "ground_state": {"method": "r²SCAN", "program": "our DFT code", "energy_above_hull_meV_per_atom": 8, "band_gap_eV": 0.46, "band_gap_with_spin_orbit_eV": 0.46, "magnetic_order_without_4f_moments": "none"}, "notes_on_the_results": {"notes": ["With 2% less and more volume (steps of 0.02 in ln V), and the shape and atoms relaxed, the pressure changes by +1.77 and −1.61 GPa, which is a bulk modulus of 84.4 GPa. Each 1% of volume changes a by 0.45%, b by 0.28% and c by 0.27%.", "The r²SCAN gap changes by +12 meV when squeezed and by −17 meV when stretched, so dE/d ln V is −0.72 eV and dE/dP is 8.5 meV per GPa.", "The least direct gap changes by +18 meV when squeezed and by −23 meV when stretched, so its dE/d ln V is −1.03 eV and its dE/dP is 12.3 meV per GPa.", "A slope of under 1 eV in the volume is within the method's error, so even its sign is unsure.", "The remaining notes are on the crystal's structure and ground state.", "In r²SCAN, a gap as narrow as this crystal's is often half the real one, or less."]}, "run_times": {"this_property": ["Our DFT code, r²SCAN relaxation in a fixed cell, 8 runs (16 atoms, 120 k-points): from 12 s to 19 s (both of those: 3 steps) on 16 vCPUs (AMD EPYC), summing to 2.0 min.", "Our DFT code, r²SCAN single point with band energies, 3 runs (16 atoms, 72 k-points, bands at 40 k-points): 11 to 14 s each on 16 vCPUs (AMD EPYC), summing to 36 s.", "Together these used 42 vCPU-minutes."]}}